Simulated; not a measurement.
{"formula": "ZrMoB3", "space_group": "Cmcm", "property": "optical response and colour of a metal", "method": {"name": "r²SCAN", "program": "dft", "known_error": "In our tests on 21 metals, its reflectance near 633 nm missed the measured one by 4 percentage points in the median, but by 19 to 28 in copper, TiN and AuAl₂, and in an earlier test by 38 in VN."}, "notes": ["The spectrum is that of independent particles, without local fields or spin–orbit coupling. The free electrons' damping isn't calculated, but taken as 0.1 eV. The transitions between bands are smeared by 0.1 eV, and their lifetimes, which would smooth peaks and dips, are left out.", "A reflectance is a flat surface's at normal incidence, and the colour is that of its mirror reflection in daylight. They and ε are means over polarisations. The film is free-standing and has that mean ε, and the sunlight is AM1.5G. The sphere is far smaller than the wavelength, and a value for a range is a mean over photon energy.", "The lowest plasmon is taken as the first energy at which ε₁ rises through zero with an ε₂ under 2, or under 5 if that zero is sharp. The strongest peak of energy loss can lie far higher. Over 8 eV ε₁ often grazes zero, so the plasmon can be many eV wide, and another zero could have counted. Its energy hasn't been tested against measurement."], "values": {"unscreened_plasma_energy_of_free_electrons_eV": 4.36, "least_unscreened_plasma_energy_over_polarisations_eV": 3.86, "polarisation_of_plasmon_and_onset": "along c", "lowest_plasmon_eV": 22.55, "interband_onset_eV": null, "reflectance_percent": {"450 nm": 48, "550 nm": 54, "633 nm": 59, "650 nm": 59}, "permittivity_at_633_nm": {"ε1": -1.4, "ε2": 26}, "interband_ε2": {"0.5 eV": 55, "0.75 eV": 41, "1 eV": 32, "1.25 eV": 30, "1.5 eV": 30, "2 eV": 25, "3 eV": 17, "5 eV": 11}, "plasmonic_quality_−ε1/ε2_at_633_nm": 0.05, "colour_CIELAB": {"L*": 79, "a*": 2, "b*": 5, "C*": 6}, "sunlight_absorbed_by_an_opaque_piece_percent": 42, "daylight_through_a_10_nm_film_percent": 22, "width_of_hyperbolic_range_eV": 0.0, "absorption_of_a_small_sphere_in_water_um2_per_um3": {"400 to 700 nm": 13, "700 to 1350 nm": 4.5}, "mean_interband_ε2_from_800_to_2500_nm": 36}, "structure": {"cell": {"a": 3.379, "b": 19.34, "c": 3.14}, "sites": [["Zr", "4c", 0, 0.0723, 0.25], ["Mo", "4c", 0, 0.7947, 0.25], ["B", "4c", 0, 0.3795, 0.25], ["B", "4c", 0, 0.4767, 0.25], ["B", "4c", 0, 0.6695, 0.25]], "relaxed_in": "r²SCAN", "starting_structure": "a calculated one from the Alexandria database"}, "ground_state": {"method": "r²SCAN", "program": "dft", "energy_above_hull_meV_per_atom": 65, "magnetic_order": "none"}, "notes_on_the_results": {"notes": ["The free electrons' plasma energy is 4.36 eV (4.5 along a, 3.9 along b and 4.6 along c). The plasmon is given for light polarised along c, where the crystal conducts best. That polarisation's ε₁ first rises through zero at 1.31 eV, but with an ε₂ of 22 that is too damped to count as a plasmon. The lowest zero that is sharp, or has little loss, is the plasmon at 22.55 eV.", "For light polarised along c, the ε₂ of the transitions between bands is already over 1 at 0.3 eV, the lowest energy that is looked at, so no onset is given. A clear window, in which it stays under 1 just above the plasmon, is looked for only where the plasmon lies under 5 eV.", "At 633 nm, by axis, ε is −0.51 + 24i along a, −4.5 + 32i along b and 0.89 + 23i along c. Depending on the polarisation, it reflects 57% along a, 63% along b and 55% along c, a contrast of 8 points.", "The absorption of a small sphere of it in water has no strong, clear peak between 0.5 and 5 eV, but rises to 47 μm² per μm³ by 5 eV. The sphere's plasmon needs ε₁ near −3.5 and a small ε₂.", "From 2.06 eV to 3.65 eV, ε₁ is negative for one polarisation and positive for another, and that is the widest of several such stretches. But to count as hyperbolic it has to be larger in size than ε₂ in both, and no such range is 0.05 eV wide. Within that stretch it comes nearest at 2.32 eV, where ε is 4.0 + 18i along a, −4.5 + 20i along b and 1.5 + 17i along c."]}, "run_times": {"this_property": ["r²SCAN single point with independent-particle optics (10 atoms, 640 k-points, 320-point k-mesh for the optics, 92 bands, k·p interpolation between the k-points): 85 s on 4 vCPUs (AMD EPYC)."]}}